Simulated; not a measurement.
{"formula": "Mn5Co6Si", "space_group": "Immm", "property": "magnetocrystalline anisotropy and orbital moments", "method": {"name": "r²SCAN with spin–orbit coupling, in the projected form, by second variation, summed by tetrahedra, without the spins' canting", "program": "dft", "known_error": "On 20 ferromagnetic metals in our tests, given their measured structures and orders, it had the measured easy direction for 16 and the anisotropy constant within a factor of two for 10, but another order can reverse its sign. r²SCAN has no unique form for spins that can tilt. On 60 random magnets with small cells, in the DFT code but with smearing, older PAW data and coarser k-meshes, the spin–orbit part in its multicollinear form, which we trust less, differed from the projected form's by a median of 21%, and had the other sign for 6."}, "notes": ["These values belong to the calculated collinear order, which may well not be the real one, and another order would have others.", "The anisotropy field is 2K/M, the magnetic hardness is √(K/μ₀M²), and the bound on the energy product is for a coercivity as large as that field.", "The anisotropy is for 0 K, and includes the dipolar energy. We haven't tested the orbital moments against measurements.", "An element's sites are numbered as they come in the structure.", "The remaining notes are on the crystal's structure and ground state.", "r²SCAN puts the magnetic metals Cr, Fe and Co too low in energy beside many of their compounds, so one that has been made can seem unstable, most of all where that element is among its competing phases.", "r²SCAN can give a metal moments that are too large, or that the real one lacks, and can choose the wrong order.", "r²SCAN's large moments on Mn made several metals' volumes over 5% too large in our tests."], "values": {"anisotropy_constant_MJ_per_m3": 0.17, "anisotropy_energy_meV_per_magnetic_atom": 0.013, "easy_axis": "c", "hard_axis": "b", "direction_is_clear_of_the_k_point_error": true, "anisotropy_field_T": 0.24, "magnetic_hardness_parameter": 0.26, "bound_on_the_energy_product_kJ_per_m3": 296, "spin_magnetisation_T": 1.81, "orbital_moments_μB": {"spins along c": {"Mn1": 0.012, "Mn2": 0.013, "Mn3": 0.013, "Co1": 0.019, "Co2": 0.027}, "spins along a": {"Mn1": 0.012, "Mn2": 0.015, "Mn3": 0.013, "Co1": 0.018, "Co2": 0.027}}}, "structure": {"cell": {"a": 3.99, "b": 5.658, "c": 11.981}, "sites": [["Mn", "2a", 0, 0, 0], ["Mn", "4i", 0, 0, 0.3336], ["Mn", "4j", 0.5, 0, 0.1663], ["Co", "4h", 0, 0.2451, 0.5], ["Co", "8l", 0, 0.2528, 0.1653], ["Si", "2d", 0.5, 0, 0.5]], "relaxed_in": "r²SCAN", "starting_structure": "a calculated one from the Alexandria database"}, "ground_state": {"method": "r²SCAN", "program": "dft", "energy_above_hull_meV_per_atom": 49, "magnetic_order": "ferromagnetic"}, "notes_on_the_results": {"notes": ["Spin–orbit coupling is added to the collinear state by second variation. In r²SCAN the spin moments within atomic spheres are Mn1 3.09, Mn2 2.96, Mn3 3.08, Co1 0.99, Co2 1.18, Si −0.10 μB. The magnetic atoms are taken to be those of Mn1, Mn2, Mn3, Co1 and Co2.", "The easiest direction is c. Spins along a cost 0.0131 meV per magnetic atom more, and along b, the hardest, 0.0148. The barrier between the first two is K = 0.170 MJ/m³, to within about 0.017 from the k-points and how they are summed.", "In meV per magnetic atom, the energy along a less that along c is made of +0.0135 from spin–orbit coupling in second variation with smearing, +0.0026 from removing the smearing and −0.0031 from the dipolar fields between the atoms (without a sample's shape). Half the change in each element's spin–orbit energy is Mn +0.0035, Co +0.0100, Si −0.0002. That splits what two elements cause together equally between them, and would add up to the first part if second order were exact.", "Orbital moments are means over a site's atoms, projected on orthogonalised (Löwdin) atomic orbitals, in second variation, and positive where parallel to the atom's spin.", "The dipolar part is summed over the spin density of the run without spin–orbit coupling. It leaves out each atom's field on itself, taking an atom to be all the points that lie nearest to it.", "In its projected form, r²SCAN sees the spin density only along the direction that is being tested, so a tilt of the spins away from that direction has no exchange field. Symmetry lets the spins cant when they lie along some of these directions. The projected form leaves out the energy of that canting, which can exceed the whole anisotropy, and reverse its sign.", "The finest k-mesh has 3,072 points. The directions' energies are summed on it by tetrahedra, which have no smearing but converge more slowly with the k-mesh. The density, the spin and orbital moments and the elements' shares have a Gaussian smearing of 0.1 eV. The PAW data and the cutoff, of 561 eV, are the defaults of the DFT code."]}, "run_times": {"this_property": ["r²SCAN single point (12 atoms, 384 k-points, spin-polarised): 22 s on 8 vCPUs (Intel Xeon).", "NumPy and SciPy, dipolar sum over the spin density: 4 s on 8 vCPUs (Intel Xeon).", "r²SCAN single point with force-theorem magnetic anisotropy, continued from the converged state, 2 runs (12 atoms, 384 k-points, spin-polarised): 74 s and 4.1 min (3,072-point k-mesh for the non-self-consistent bands) on 8 vCPUs (Intel Xeon).", "Together these used 46 vCPU-minutes."]}}